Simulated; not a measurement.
{"formula": "C10H10O4", "space_group": "P-1", "property": "effective masses", "method": {"name": "r²SCAN+rVV10 without spin–orbit coupling or phonons, as the bare bands' conductivity masses, averaged over each edge's carriers at 300 K", "program": "The DFT code and BoltzTraP2 26.3.1"}, "notes": ["A carrier's mass is the harmonic mean over directions.", "The distance to the next band is the least at one k-point, among the states within 0.1 eV of the edge.", "Values are capped at 50 mₑ. A heavier mass is only rough, and the interpolation's noise can make it far too light.", "Coordinates of k are in the reciprocal axes of the conventional cell.", "The remaining notes are on the crystal's structure and ground state.", "In a crystal of molecules, the gap in r²SCAN+rVV10 was typically 35 to 45% narrower than by G₀W₀ in our tests."], "caution": "Some of these results are doubtful; see the notes after them.", "values": {"electron_mass_mₑ": 4.3, "electron_masses_by_direction_mₑ": {"at 2° from b": 1.5, "at 17° from [1−11]": 43, "at 28° from [10−1]": "over 50"}, "electron_density_of_states_mass_mₑ": 9.1, "effective_density_of_conduction_states_at_300_K_per_cm3": 6.9e+20, "conduction_bottom_at": "near k = (0.38, 0.05, −0.04)", "distance_to_the_next_conduction_band_eV": 0.11, "hole_mass_mₑ": 8.4, "hole_masses_by_direction_mₑ": {"at 7° from a": 3.6, "at 3° from c": 14, "at 3° from the normal to the ac plane": "over 50"}, "hole_density_of_states_mass_mₑ": 8.7, "effective_density_of_valence_states_at_300_K_per_cm3": 6.4e+20, "valence_top_at": "zone-boundary point k = (0.5, 0, 0.5)", "distance_to_the_next_valence_band_eV": 0.13}, "structure": {"cell": {"a": 5.907, "b": 7.868, "c": 9.902, "alpha": 76.4, "beta": 81.61, "gamma": 75.22}, "sites": [["C", "2i", 0.0444, 0.3132, 0.3998], ["C", "2i", 0.0618, 0.0349, 0.7738], ["C", "2i", 0.0754, 0.1513, 0.3418], ["C", "2i", 0.0941, 0.8703, 0.7355], ["C", "2i", 0.1334, 0.8261, 0.2591], ["C", "2i", 0.274, 0.012, 0.3713], ["C", "2i", 0.2839, 0.2547, 0.985], ["C", "2i", 0.3047, 0.8504, 0.3305], ["C", "2i", 0.3017, 0.7214, 0.7801], ["C", "2i", 0.3817, 0.3303, 0.0827], ["H", "2i", 0.1052, 0.3297, 0.966], ["H", "2i", 0.1528, 0.7, 0.2274], ["H", "2i", 0.192, 0.0535, 0.8315], ["H", "2i", 0.1803, 0.4178, 0.5164], ["H", "2i", 0.2883, 0.1129, 0.0279], ["H", "2i", 0.2465, 0.5983, 0.8327], ["H", "2i", 0.396, 0.2633, 0.8867], ["H", "2i", 0.4044, 0.0328, 0.4276], ["H", "2i", 0.4275, 0.6901, 0.6921], ["H", "2i", 0.4587, 0.7438, 0.3563], ["O", "2i", 0.1355, 0.5649, 0.6086], ["O", "2i", 0.222, 0.3145, 0.4659], ["O", "2i", 0.2928, 0.4706, 0.1203], ["O", "2i", 0.4151, 0.7775, 0.8758]], "relaxed_in": "r²SCAN+rVV10", "starting_structure": "a measured one from the Crystallography Open Database"}, "ground_state": {"method": "r²SCAN+rVV10", "program": "dft", "energy_above_hull_meV_per_atom": 177, "magnetic_order": "none"}, "notes_on_the_results": {"notes": ["Electrons, whose edge lies at a point near k = (0.38, 0.05, −0.04): 1.54 mₑ at 2° from b, 43.1 at 17° from [1−11] and 51 at 28° from [10−1], with a harmonic mean of 4.34. Their density-of-states mass, with all bands and valleys, is 9.11 mₑ. At the edge's own wavevector, the next band lies 0.25 eV higher. Among the states within 0.1 eV of the edge, that vertical distance falls to about 0.11 eV.", "Holes, whose edge lies at the zone-boundary point k = (0.5, 0, 0.5): 3.56 mₑ at 7° from a, 13.9 at 3° from c and 200 at 3° from the normal to the ac plane, with a harmonic mean of 8.39. Their density-of-states mass, with all bands and valleys, is 8.70 mₑ. At the edge's own wavevector, the next band lies 0.21 eV lower. Among the states within 0.1 eV of the edge, that vertical distance falls to about 0.13 eV.", "HSE06 puts the valence top at zone-boundary point k = (0.5, 0.5, 0.5), so the holes' masses may differ from these.", "The remaining notes are on the crystal's structure and ground state.", "Its volume ends 6% smaller than in the measured structure from which it began. The calculation leaves out thermal and zero-point expansion."], "on_the_method": {"known_error": "We have no test on crystals of molecules or on bands as narrow as its electrons' and holes', whose masses depend strongly on the functional, and whose real carriers often hop as small polarons."}}, "run_times": {"this_property": ["r²SCAN+rVV10 single point with band energies, 6 runs (48 atoms, 24 k-points): from 7 s (bands at 71 k-points) to 39 s (bands at 320 k-points) on 16 vCPUs, summing to 2.1 min.", "BoltzTraP2, band interpolation and Boltzmann transport (48 atoms, 6 bands, 593 irreducible k-points): 7 s on 4 vCPUs (Intel Xeon).", "Together these used 34 vCPU-minutes."]}}